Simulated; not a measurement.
{"formula": "Zr4CTe5", "space_group": "C2/m", "property": "electric field gradients and quadrupole couplings", "method": {"name": "r²SCAN+rVV10", "program": "dft", "known_error": "In our tests on 74 crystals, 83 quadrupole couplings of various elements lay typically 10% from the measured ones, and within 25% four times in five, though small ones can be far off."}, "notes": ["The gradients are for atoms at rest. Vzz is the tensor's principal value of largest size. A coupling is the size of eQVzz/h, for the isotope's tabulated quadrupole moment Q (Stone, IAEA, INDC(NDS)-0833, 2021). A site's number counts its element's sites in the structure's order.", "Spin–orbit coupling is left out, which can move the gradients at and beside Te. In our tests it moved some heavy elements' by next to nothing, and Bi's in Bi₂Se₃ by over half."], "caution": "Some of these results are doubtful; see the notes after them.", "values": {"sites": {"Zr1": {"Vzz_1e21_V_per_m2": 2.78, "asymmetry": 0.92, "Vzz_axis": "towards a neighbouring C", "isotope": "91Zr", "quadrupole_coupling_size_MHz": 11.8, "highest_NQR_line_MHz": 3.17}, "Zr2": {"Vzz_1e21_V_per_m2": -2.54, "asymmetry": 0.28, "Vzz_axis": "at 84° to its shortest bond (to C)", "isotope": "91Zr", "quadrupole_coupling_size_MHz": 10.8, "highest_NQR_line_MHz": 3.2}, "C": {"Vzz_1e21_V_per_m2": -1.09, "asymmetry": 0.11}, "Te1": {"Vzz_1e21_V_per_m2": 5.36, "asymmetry": 0.46}, "Te2": {"Vzz_1e21_V_per_m2": -7.94, "asymmetry": 0.43}, "Te3": {"Vzz_1e21_V_per_m2": -4.87, "asymmetry": 0.38}}}, "structure": {"cell": {"a": 17.272, "b": 3.727, "c": 7.909, "beta": 102.39}, "sites": [["Zr", "4i", 0.1373, 0, 0.0679], ["Zr", "4i", 0.4984, 0, 0.2028], ["C", "2a", 0, 0, 0], ["Te", "2c", 0, 0, 0.5], ["Te", "4i", 0.3279, 0, 0.184], ["Te", "4i", 0.3343, 0, 0.6535]], "relaxed_in": "r²SCAN+rVV10", "starting_structure": "a calculated one from the Alexandria database"}, "ground_state": {"method": "r²SCAN+rVV10", "program": "dft", "energy_above_hull_meV_per_atom": 75, "magnetic_order": "none"}, "notes_on_the_results": {"notes": ["At C, Te1, Te2 and Te3, a coarser mesh of k-points may change the gradient by up to a quarter, or by 0.04 × 10²¹ V/m² where it is small.", "Where the asymmetry is near 1, Vzz's sign and axis say little."]}, "run_times": {"this_property": ["r²SCAN+rVV10 single point with electric field gradients, 2 runs (10 atoms): 21 s (864 k-points) and 49 s (1,728 k-points) on 16 vCPUs (AMD EPYC)."]}}